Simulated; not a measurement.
{"formula": "TlIn2PaBr8", "space_group": "P2/m", "property": "relaxed structure and formation energy", "method": {"name": "r²SCAN+rVV10", "program": "dft", "known_error": "On compounds of Pa to Cm in our tests, with or without rVV10, it missed over 50 measured formation enthalpies by 0.07 to 0.08 eV per atom and 147 volumes by 2.2% on average. Its competing phases and elements may have used any of our builds. Put on one zero, their energies agreed within 0.13 meV per atom in nine of ten, but about one magnetic run in fifty ended in another state."}, "notes": ["DFT took every step of the relaxation. No distortion of lower symmetry was looked for, except any that an order of spins or orbitals brings, so the crystal may be unstable against one.", "The values with spin–orbit coupling rest on a further run, with no atom moved. All the others leave it out. With Pa to Cm we haven't tested the coupling's effect on the formation energy against measurement, and it can differ much between functionals and between programs.", "The hull is built from a list of measured and predicted phases of these elements, in the same method. Most of those were relaxed by a learned potential and then loosely by DFT, which in a few left the potential's cell as it was.", "In our tests the cohesive energies of Th to Cm missed by up to 1 eV per atom.", "Without spin–orbit coupling, which lowers free atoms of Tl, Pb, Bi and Po, the cohesive energy is too high.", "A label such as Br1 counts that element's sites, in the structure's order.", "Our list of phases has no other structure of this formula, so none was compared.", "Few compounds of Pa have been made, so a missing competing phase is likelier than usual.", "Protactinium has no stable isotope, so this crystal is radioactive.", "Where empty 5f levels set the gap, that in r²SCAN+rVV10 can be far narrower than a hybrid functional's, and we haven't tested it against measurement.", "With spin–orbit coupling a gap in r²SCAN+rVV10 is usually too narrow, so it needn't be nearer the real one than the gap without."], "caution": "Some of these results are doubtful; see the notes after them.", "structure": {"cell": {"a": 6.495, "b": 9.196, "c": 7.852, "beta": 87.92}, "sites": [["Tl", "1a", 0, 0, 0], ["In", "2l", 0.5, 0.2357, 0.5], ["Pa", "1b", 0, 0.5, 0], ["Br", "2m", 0.2857, 0, 0.328], ["Br", "2n", 0.1947, 0.5, 0.2969], ["Br", "4o", 0.2599, 0.2892, 0.8758]], "relaxed_in": "r²SCAN+rVV10", "before_relaxation": {"source": "a calculated one from the Alexandria database", "space_group": "P2/m", "cell": {"a": 7.144, "b": 9.542, "c": 7.724, "beta": 90.72}, "sites": [["Tl", "1a", 0, 0, 0], ["In", "2l", 0.5, 0.2299, 0.5], ["Pa", "1b", 0, 0.5, 0], ["Br", "2m", 0.2819, 0, 0.336], ["Br", "2n", 0.1959, 0.5, 0.3018], ["Br", "4o", 0.2313, 0.2957, 0.8739]]}}, "values": {"formation_energy_eV_per_atom": -1.147, "energy_above_hull_meV_per_atom": 90, "cohesive_energy_eV_per_atom": 3.34, "band_gap_eV": 0.61, "gap_is_direct": true, "least_direct_gap_eV": 0.61, "density_g_per_cm3": 4.62, "volume_Å3_per_atom": 39.06, "magnetic_order": "none", "formation_energy_with_spin_orbit_eV_per_atom": -1.136, "band_gap_with_spin_orbit_eV": 0.46, "least_direct_gap_with_spin_orbit_eV": 0.48, "dimensions_of_bonding": 3, "is_polar": false, "nearest_neighbours_Å": {"Pa–Br": 2.69, "In–Br": 2.93, "Tl–Br": 3.23}, "neighbours": {"Tl": "6 Br (2 at 3.23 and 4 at 3.28 Å) [TlBr₆ octahedron, angles 72 to 108°]", "In": "4 Br (2 at 2.93 and 2 at 3.32 Å, the nearest two 85° apart) [InBr₄, with angles of 85, 108 and 163°; 2 more Br at 3.55 Å]", "Pa": "6 Br (2 at 2.69 and 4 at 2.73 Å) [PaBr₆ octahedron]", "Br1": "2 In at 2.93 Å (95° apart) and 1 Tl at 3.23 Å", "Br2": "1 Pa at 2.69 Å", "Br3": "1 Pa at 2.73 Å, 1 Tl at 3.28 Å and 1 In at 3.32 Å"}, "lowest_mixture_of_other_formulas": [{"formula": "In2PaBr6", "space_group": "P2_1/c", "share_of_atoms": 0.375, "formation_energy_eV_per_atom": -1.282, "structure_is_from": "Alexandria"}, {"formula": "Tl2PaBr6", "space_group": "P2_1/c", "share_of_atoms": 0.375, "formation_energy_eV_per_atom": -1.403, "structure_is_from": "Alexandria"}, {"formula": "InBr3", "space_group": "C2/m", "share_of_atoms": 0.139, "formation_energy_eV_per_atom": -1.007, "structure_is_from": "the Materials Project"}, {"formula": "In7Br9", "space_group": "Pa-3", "share_of_atoms": 0.111, "formation_energy_eV_per_atom": -0.812, "structure_is_from": "the Materials Project"}], "energy_above_that_mixture_meV_per_atom": 90, "lower_form_from_a_second_start": {"space_group": "P2/m", "cell": {"a": 6.313, "b": 9.563, "c": 7.87, "beta": 69}, "sites": [["Tl", "1a", 0, 0, 0], ["In", "2l", 0.5, 0.2242, 0.5], ["Pa", "1b", 0, 0.5, 0], ["Br", "2m", 0.4596, 0, 0.2565], ["Br", "2n", 0.5587, 0.5, 0.2095], ["Br", "4o", -0.0474, 0.2938, 0.7745]]}}, "notes_on_the_results": {"notes": ["With a gap as narrow as this crystal's, r²SCAN+rVV10 can put the wrong valley lowest, as it does in Ge.", "Through its 6 Br, Tl shares edges with 2 Pa, and corners with 8 In. Through its 4 Br, In shares an edge with 1 In, and corners with 4 Tl and 2 Pa. Through its 6 Br, Pa shares edges with 2 Tl, and corners with 4 In.", "Started from a learned potential's guess instead, DFT relaxes the crystal into another form, with space group P2/m and 36.97 Å³ per atom, which is 11 meV per atom lower, and which the energy above the hull doesn't count.", "Neighbours in that form: Tl has 6 Br (2 at 3.28 and 4 at 3.39 Å) [TlBr₆ octahedron, angles 68 to 112°]. In has 6 Br (2 at 2.95 and 4 at 3.42 Å, the nearest two 87° apart). Pa has 6 Br (2 at 2.68 and 4 at 2.74 Å) [PaBr₆ octahedron, angles 86 to 94°]. Br1 has 2 In at 2.95 Å (93° apart) and 1 Tl at 3.28 Å. Br2 has 1 Pa at 2.68 Å and 2 In at 3.42 Å. Br3 has 1 Pa at 2.74 Å, 1 Tl at 3.39 Å and 1 In at 3.42 Å.", "In that form the strongest bonds, judged by their lengths, form layers, and the shortest contact between those is Br–Br at 3.63 Å.", "The other values and the later notes are of the crystal, and not of that form.", "The formation energy is relative to hcp Tl, fcc In, tetragonal Pa and solid Br₂.", "No moments survive from a start with parallel spins.", "The band gap is direct, at the zone-boundary point k = (0.5, 0, 0). The conduction bands are as low at the zone-boundary point k = (0.5, 0, 0.5), to within 0.01 eV. Here k is in the reciprocal axes of the conventional cell.", "Spin–orbit coupling changes the gap by at most a third, and on average narrows the direct gaps by under a third of the least one, so the bands are taken not to be inverted by it."]}, "run_times": {"relaxation_and_ground_state": ["The learned potential PET-MAD, first guess at the structure, which DFT may not use (12 atoms): 13 s on 4 vCPUs (Intel Xeon).", "r²SCAN+rVV10 single point, 3 runs (12 atoms, 24 k-points): from 22 s to 44 s (both of those: spin-polarised) on 4 vCPUs (Intel Xeon), summing to 88 s.", "r²SCAN+rVV10 single point, 3 runs (12 atoms, 96 k-points): 11 to 14 s each on 16 vCPUs (Intel Xeon), summing to 37 s.", "r²SCAN+rVV10 relaxation, 7 runs (12 atoms): from 10 s (24 k-points, 6 steps) to 38 s (36 k-points, 14 steps) on 16 vCPUs (Intel Xeon), summing to 2.6 min.", "r²SCAN+rVV10 single point with band energies, 2 runs (12 atoms, 54 k-points): 15 s (bands at 25 k-points) and 16 s (bands at 102 k-points) on 16 vCPUs (Intel Xeon).", "r²SCAN+rVV10+SOC single point with band energies, 2 runs (12 atoms, 24 k-points): 18 s (bands at 13 k-points) and 18 s (with a search for the band edges over many further k-points) on 16 vCPUs (Intel Xeon).", "Together these used 76 vCPU-minutes."]}}